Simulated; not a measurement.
{"formula": "Mg2PtIn", "space_group": "P4/mmm", "property": "orbital make-up of the electronic states", "method": {"name": "r²SCAN, with Löwdin's projections of the states", "program": "our DFT code", "known_error": "In our tests on 61 crystals, our DFT code and VASP agreed within 0.05 eV on a centre and 1 point on a share nine times in ten, but another choice of orbitals often changes a share by 10 to 60% of itself, and typically moves a centre by 0.1 eV, or by 0.3 for an early metal's d and 0.7 for a metal's p."}, "notes": ["Our DFT code projects the states on free atoms' orbitals, made orthogonal by Löwdin's method, and our own script averages over energy, so counts and shares are approximate.", "A shell's centre is the mean energy of the middle 80% of its filled states, over all its element's atoms, and its marks are the means around their 10% and 90% points. Its count includes its share of the bonds, so a formally empty shell has one too.", "Energies are from the Fermi level, and states are counted down to −12 eV, or −17 for In 5s and In 5p. A shell may have gaps between its marks, so its centre is a mean and needn't be a level. Weight in a distant band can pull a mark far out, and the centre too.", "Densities of states are of both spins, and are converged to about 5%, except beside narrow peaks and in dips. Those at the Fermi level are averaged over about 0.1 eV, so beside a steep edge they take in its tail.", "The rest of the states lies in shells that aren't named, such as most elements' outer s, or in no orbital, as between the atoms. Most metals' empty p shells aren't projected on, so their neighbours' counts and shares take in part of that weight.", "These states are calculated without spin–orbit coupling, which would split In 5p and Pt 5d."], "values": {"filled_shells": {"Pt 5d": {"electrons_per_atom": 9.4, "centre_eV": -3.59, "lower_mark_eV": -5.0, "upper_mark_eV": -2.2}, "In 5s": {"electrons_per_atom": 1.4, "centre_eV": -5.51, "lower_mark_eV": -8.7, "upper_mark_eV": -1.6}, "In 5p": {"electrons_per_atom": 2.8, "centre_eV": -3.05, "lower_mark_eV": -7.0, "upper_mark_eV": -0.5}}, "states_at_the_fermi_level_per_eV_per_atom": 0.26, "mean_states_per_eV_per_atom_in_ranges_from_the_fermi_level": {"−1.5 to 0 eV": 0.31, "−0.3 to 0 eV": 0.27, "0 to 0.3 eV": 0.26, "0 to 1.5 eV": 0.33}, "shares_at_the_fermi_level_percent": {"In 5p": 42, "Pt 5d": 14, "In 5s": 8, "the rest": 36}, "states_at_the_fermi_level_per_eV_per_atom_of_its_element": {"Pt 5d": 0.14, "In 5s": 0.08, "In 5p": 0.43}}, "structure": {"cell": {"a": 3.085, "c": 7.939}, "sites": [["Mg", "2g", 0, 0, 0.2052], ["Pt", "1c", 0.5, 0.5, 0], ["In", "1d", 0.5, 0.5, 0.5]], "relaxed_in": "r²SCAN", "starting_structure": "a calculated one from the Alexandria database"}, "ground_state": {"method": "r²SCAN", "program": "our DFT code", "energy_above_hull_meV_per_atom": 80, "magnetic_order": "none"}, "notes_on_the_results": {"notes": ["Within 1.5 eV of the Fermi level the density of states, per eV and atom and averaged over about 0.1 eV, is highest (0.39) at +0.60 eV. Within 1.5 eV of the Fermi level it is lowest (0.24) at +0.05 eV.", "The remaining notes are on the crystal's structure and ground state.", "The crystal lies 80 meV per atom above another structure of this formula, one from our own calculations in space group P3m1."]}, "run_times": {"this_property": ["Our DFT code, r²SCAN single point with density of states (4 atoms, 720 k-points, 3,969-point k-mesh for the density of states): 21 s on 4 vCPUs (Intel Xeon)."]}}